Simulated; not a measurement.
{"formula": "La2Ag2Ga3", "space_group": "C2/m", "property": "plasma frequency and Fermi velocity", "method": {"name": "r²SCAN", "program": "The DFT code and BoltzTraP2 26.3.1", "known_error": "In our tests on 28 metals, its plasma frequencies missed the measured ones by 13% in the median and were mostly too high, most of all in the magnets Fe and FeSn, at 1.7 and 2.6 times the measured."}, "notes": ["BoltzTraP2 interpolated the bands from 1020 irreducible k-points. The sums over the Fermi surface are at 300 K, without spin–orbit coupling. The plasma frequency is Drude's, unscreened. All electrons are taken to have one mean free path λ, which isn't calculated. Correlations that make electrons heavier are left out."], "structure": {"cell": {"a": 10.856, "b": 4.628, "c": 6.703, "beta": 111.78}, "sites": [["La", "4i", 0.345, 0, 0.2263], ["Ag", "4i", 0.3501, 0, 0.7327], ["Ga", "2a", 0, 0, 0], ["Ga", "4i", 0.0888, 0, 0.4175]], "relaxed_in": "r²SCAN", "starting_structure": "a calculated one from the Alexandria database"}, "values": {"plasma_frequency_eV": 3.3, "rms_fermi_velocity_1e5_m_per_s": 3.98, "resistivity_times_mean_free_path_1e-16_ohm_m2": 19.7, "lowest_plasma_frequency_eV": 2.95, "highest_plasma_frequency_eV": 3.64, "resistivity_times_mean_free_path_along_best_axis_1e-16_ohm_m2": 16.2, "resistivity_times_mean_free_path_along_worst_axis_1e-16_ohm_m2": 24.5}, "ground_state": {"method": "r²SCAN", "program": "dft", "energy_above_hull_meV_per_atom": 132, "magnetic_order": "none"}, "notes_on_the_results": {"notes": ["The plasma frequency is 3.64 eV at 14° from [10−1], 3.28 at 15° from [101] and 2.95 along b, with a root mean square of 3.30. On their own k-mesh, these sums have 0.59 states per eV and atom at the Fermi level.", "The resistivity times λ is 16.2 × 10⁻¹⁶ Ω m² at 3° from c, 20.0 at 3° from the normal to the bc plane and 24.5 along b, with a harmonic mean of 19.7."]}, "run_times": {"this_property": ["r²SCAN single point with band energies, 5 runs (7 atoms, 288 k-points): from 11 s (bands at 320 k-points) to 37 s (bands at 1,020 k-points) on 16 vCPUs, summing to 1.8 min.", "BoltzTraP2, band interpolation and Boltzmann transport, 3 runs (7 atoms): from 5 s (5 bands, 138 irreducible k-points) to 10 s (5 bands, 1,020 irreducible k-points) on 4 vCPUs (AMD EPYC), summing to 21 s.", "Together these used 30 vCPU-minutes."]}}